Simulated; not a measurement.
{"formula": "RbYAuTe3", "space_group": "Cmcm", "property": "Bader charges", "method": {"name": "r²SCAN+rVV10, with Bader's analysis of the density", "program": "our DFT code", "known_error": "In our tests on over 100 crystals, our DFT code's and VASP's mean charges of an element differed by 0.01 e in the median, and by about 0.3 e at most, in perchlorates, where our DFT code's match a calculation with all the electrons."}, "notes": ["Sites are numbered by element in the order of the structure's list, and are given only where an element's atoms differ by 0.05 e or more.", "A Bader charge is not an oxidation state: in a salt it's usually smaller, and in an alloy it also counts how the atoms share the space.", "Our own script averages the atoms' charges, and gives any maximum of the density on a bond between two like atoms of a non-metal or metalloid to those atoms.", "Electrons between the atoms, as in an electride, count as an atom's unless the density has a maximum there.", "The values leave out spin–orbit coupling."], "structure": {"cell": {"a": 4.22, "b": 16.65, "c": 11.272}, "sites": [["Rb", "4c", 0, 0.2454, 0.25], ["Y", "4a", 0, 0, 0], ["Au", "4c", 0, 0.5346, 0.25], ["Te", "4c", 0, 0.9263, 0.25], ["Te", "8f", 0, 0.3705, 0.5514]], "relaxed_in": "r²SCAN+rVV10", "starting_structure": "a calculated one from the Open Quantum Materials Database"}, "values": {"mean_charges_e": {"Rb": 0.79, "Y": 1.84, "Au": -0.41, "Te": -0.74}, "charges_of_unlike_sites_e": {"Te1": -0.56, "Te2": -0.82}, "mean_basin_volumes_Å3": {"Rb": 28.4, "Y": 15.8, "Au": 26.2, "Te": 42.5}}, "ground_state": {"method": "r²SCAN+rVV10", "program": "our DFT code", "energy_above_hull_meV_per_atom": 65, "magnetic_order": "none"}, "run_times": {"this_property": ["Our DFT code, r²SCAN+rVV10 single point with Bader charges (12 atoms, 270 k-points): 17 s on 16 vCPUs (AMD EPYC)."]}}